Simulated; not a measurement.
{"formula": "V2Ru5SiB2", "space_group": "P4/mbm", "property": "plasma frequency and Fermi velocity", "method": {"name": "r²SCAN", "program": "The DFT code and BoltzTraP2 26.3.1", "known_error": "In our tests on 28 metals, its plasma frequencies missed the measured ones by 13% in the median and were mostly too high, most of all in the magnets Fe and FeSn, at 1.7 and 2.6 times the measured."}, "notes": ["BoltzTraP2 interpolated the bands from 597 irreducible k-points. The sums over the Fermi surface are at 300 K, without spin–orbit coupling. The plasma frequency is Drude's, unscreened. All electrons are taken to have one mean free path λ, which isn't calculated. Correlations that make electrons heavier are left out.", "These are the figures of the magnetic order that is given, and can change much with that order.", "The remaining notes are on the crystal's structure and ground state.", "r²SCAN can give a metal moments that are too large, or that the real one lacks, and can choose the wrong order."], "caution": "The crystal's structure or ground state is in some doubt; see the notes after the results.", "values": {"plasma_frequency_eV": 2.94, "rms_fermi_velocity_1e5_m_per_s": 3.51, "resistivity_times_mean_free_path_1e-16_ohm_m2": 22.2, "lowest_plasma_frequency_eV": 1.84, "highest_plasma_frequency_eV": 4.38, "resistivity_times_mean_free_path_along_best_axis_1e-16_ohm_m2": 10.1, "resistivity_times_mean_free_path_along_worst_axis_1e-16_ohm_m2": 55.6, "spin_polarisation_of_current_percent": 13}, "structure": {"cell": {"a": 9.068, "c": 2.882}, "sites": [["V", "4g", 0.1764, 0.6764, 0], ["Ru", "2c", 0, 0.5, 0.5], ["Ru", "8j", 0.0707, 0.2093, 0.5], ["Si", "2a", 0, 0, 0], ["B", "4g", 0.3743, 0.8743, 0]], "relaxed_in": "r²SCAN", "starting_structure": "a calculated one from the Alexandria database"}, "ground_state": {"method": "r²SCAN", "program": "dft", "energy_above_hull_meV_per_atom": 0, "magnetic_order": "ferromagnetic", "kind_of_order_is_decided_in_this_method": false}, "notes_on_the_results": {"notes": ["The plasma frequency is 1.84 eV in the ab plane and 4.38 along c, with a root mean square of 2.94.", "The resistivity times λ is 55.6 × 10⁻¹⁶ Ω m² in the ab plane and 10.1 along c, with a harmonic mean of 22.2.", "The mean plasma frequency is 2.21 eV for the majority spin and 1.94 eV for the minority spin, which add in squares. In these sums the two spins have 0.23 and 0.09 states per eV and atom, with root-mean-square velocities of 3.10 and 4.39 × 10⁵ m/s. With one relaxation time, the current's spin polarisation is 13%, in favour of the majority spin.", "The remaining notes are on the crystal's structure and ground state.", "The magnetic order is undecided, since the lowest states are too close to rank with confidence."]}, "run_times": {"this_property": ["r²SCAN single point with band energies, 8 runs (20 atoms, 352 k-points, spin-polarised): from 35 s (bands at 102 k-points) to 85 s (bands at 320 k-points) on 16 vCPUs (AMD EPYC), summing to 8.2 min.", "BoltzTraP2, band interpolation and Boltzmann transport, 4 runs (20 atoms, 24 bands): from 5 s (50 irreducible k-points) to 9 s (597 irreducible k-points) on 4 vCPUs (AMD EPYC), summing to 24 s.", "Together these used 2.2 vCPU-hours."]}}